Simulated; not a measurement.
{"formula": "Mg2Ir5GeB2", "space_group": "P4/mbm", "property": "surface energy and work function", "of": {"face": "(2 1 0)", "terminations": ["Mg, with IrGe (out of Ir3Ge) at 0.10 Å and Mg at 0.84 Å beneath it as cut", "Mg, with 2 Ir (out of Ir3Ge) at 0.10 Å and Mg at 0.84 Å beneath it as cut"]}, "method": {"name": "r²SCAN on a slab", "program": "dft", "known_error": "In our r²SCAN tests, work functions were 0.2 eV too low on average and up to 0.7 (37 faces of 16 crystals), and five elements' mean surface energies within 21% of measurement; compounds' are untested."}, "notes": ["The surface stress is rough: in our test on one face of a metal, it went from 0.8 to 1.9 N/m with the mesh and the thickness.", "The cut isn't flat, but goes round some atoms.", "The cut breaks 22.8 Mg–Ir (2.75 to 2.94 Å), 13.0 Ir–Ge (2.57 Å), 13.0 Ir–Ir (2.78 to 2.99 Å), 6.5 Mg–B (2.66 to 2.86 Å) and 3.3 Ir–B (2.21 Å) bonds per nm², for the two new faces together.", "The slab's two sides differ, so its energy and stress are their means, and any pair of numbers is in the order of the terminations.", "The slab is bare and stoichiometric. A learned potential (PET-OMat) chose its cut and starting positions, from which r²SCAN relaxed it, with its middle held. A reconstruction may have been missed, and no other thickness was tried.", "The values leave out spin–orbit coupling."], "caution": "Some of these results are doubtful; see the notes after them.", "structure": {"cell": {"a": 9.407, "c": 2.92}, "sites": [["Mg", "4g", 0.175, 0.675, 0], ["Ir", "2c", 0, 0.5, 0.5], ["Ir", "8j", 0.0727, 0.213, 0.5], ["Ge", "2a", 0, 0, 0], ["B", "4g", 0.375, 0.875, 0]], "relaxed_in": "r²SCAN", "starting_structure": "a calculated one from the Materials Project", "slab": {"atoms": 60, "thickness_A": 12.6, "surface_cell": {"a": 2.92, "b": 21.03, "gamma": 90.0}}}, "values": {"mean_surface_energy_J_per_m2": 2.12, "work_function_eV": [4.6, 4.63], "mean_tensile_surface_stress_averaged_over_directions_N_per_m": 2.5, "outer_atoms_move_out_from_slab_middle_A": [{"Mg": -0.06}, {"Mg": -0.14}]}, "ground_state": {"method": "r²SCAN", "program": "dft", "energy_above_hull_meV_per_atom": 0, "magnetic_order": "none"}, "notes_on_the_results": {"notes": ["The final run, on a finer mesh than the relaxation's, leaves forces of up to 0.17 eV/Å, so the moves are rough.", "Another cut of this face gives 2.18 J/m², as the mean of its two sides."]}, "run_times": {"this_property": ["The learned potential PET-OMat, first guess at the structure, which DFT may not use (20 atoms): 10 s on 4 vCPUs (Intel Xeon).", "The learned potential PET-OMat, screening and relaxations of candidate slabs, 3 runs (at most 112 atoms): from 39 s (1 face) to 2.4 min (9 faces) on 16 vCPUs (AMD EPYC), summing to 4.0 min.", "r²SCAN relaxation in a fixed cell, 4 runs (cell with vacuum): from 73 s (40 atoms, 52 k-points, 4 steps) to 3.3 min (60 atoms, 26 k-points, 8 steps) on 16 vCPUs (AMD EPYC), summing to 8.2 min.", "r²SCAN single point, 7 runs: from 41 s (20 atoms, 798 k-points) to 2.0 min (60 atoms, 57 k-points, cell with vacuum) on 16 vCPUs (AMD EPYC), summing to 9.8 min.", "Together these used 5.9 vCPU-hours.", "These runs were for 4 cuts of its faces together."]}}